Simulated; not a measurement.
{"formula": "Y2GaS", "space_group": "Cmcm", "property": "electric field gradients and quadrupole couplings", "method": {"name": "r²SCAN", "program": "dft", "known_error": "In our tests on 74 crystals, 83 quadrupole couplings of various elements lay typically 10% from the measured ones, and within 25% four times in five, though small ones can be far off."}, "notes": ["The gradients are for atoms at rest. Vzz is the tensor's principal value of largest size. A coupling is the size of eQVzz/h, for the isotope's tabulated quadrupole moment Q (Stone, IAEA, INDC(NDS)-0833, 2021). A site's number counts its element's sites in the structure's order."], "caution": "Some of these results are doubtful; see the notes after them.", "structure": {"cell": {"a": 4.127, "b": 21.876, "c": 3.984}, "sites": [["Y", "4c", 0, 0.0685, 0.25], ["Y", "4c", 0, 0.3174, 0.25], ["Ga", "4c", 0, 0.4614, 0.25], ["S", "4c", 0, 0.1925, 0.25]], "relaxed_in": "r²SCAN", "starting_structure": "a calculated one from the Alexandria database"}, "values": {"sites": {"Y1": {"Vzz_1e21_V_per_m2": -1.94, "asymmetry": 0.4}, "Y2": {"Vzz_1e21_V_per_m2": -6.19, "asymmetry": 0.02}, "Ga": {"Vzz_1e21_V_per_m2": -4.72, "asymmetry": 0.33, "Vzz_axis": "along a", "isotope": "69Ga", "quadrupole_coupling_size_MHz": 19.5, "highest_NQR_line_MHz": 9.95}, "S": {"Vzz_1e21_V_per_m2": -3.04, "asymmetry": 0.2, "isotope": "33S", "quadrupole_coupling_size_MHz": 5.09, "highest_NQR_line_MHz": 2.56}}}, "ground_state": {"method": "r²SCAN", "program": "dft", "energy_above_hull_meV_per_atom": 4, "magnetic_order": "none"}, "notes_on_the_results": {"notes": ["By Löwdin's projections, Ga's p orbital along the axis of Vzz holds 0.94 electrons, and the two across it 0.81 each on average. These counts move charge from anions to cations, so they compare only between sites with like neighbours, and to about 0.03 electron. In our tests an imbalance of under 0.2 electron followed the gradient poorly.", "At Y1, Y2 and S, a coarser mesh of k-points may change the gradient by up to a quarter, or by 0.04 × 10²¹ V/m² where it is small."]}, "run_times": {"this_property": ["r²SCAN single point with electric field gradients, 2 runs (8 atoms): 12 s (1,024 k-points) and 15 s (2,340 k-points) on 16 vCPUs (AMD EPYC).", "r²SCAN single point (8 atoms, 528 k-points): 26 s on 4 vCPUs (AMD EPYC).", "Together these used 8.9 vCPU-minutes."]}}